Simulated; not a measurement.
{"formula": "Bi10O12(SeO4)3", "space_group": "C2", "property": "refractive index and optical absorption", "method": {"name": "r²SCAN with spin–orbit coupling, by independent particles, with the shift that would give HSE06's gap without the coupling, and without excitons, local fields or phonons", "program": "dft", "known_error": "In our tests it missed 15 measured gaps of compounds of Tl, Pb or Bi by 0.4 eV on average, mostly too low, and eight refractive indices were 4% too high."}, "notes": ["Each transition is smeared by 0.1 eV, which limits how well an onset is placed.", "Local fields, which are strong in a molecule or a molecular ion, would lower the index most along its bonds, and can halve the birefringence.", "The remaining notes are on the crystal's structure and ground state.", "With spin–orbit coupling a gap in r²SCAN is usually too narrow, so it needn't be nearer the real one than the gap without."], "caution": "The crystal's structure or ground state is in some doubt; see the notes after the results.", "structure": {"cell": {"a": 23.791, "b": 5.706, "c": 8.502, "beta": 97}, "sites": [["Bi", "4c", 0.0347, 0, 0.3156], ["Bi", "4c", 0.077, 0.4985, 0.5877], ["Bi", "4c", 0.1463, 0.4959, 0.2398], ["Bi", "4c", 0.1933, 0.9236, 0.5443], ["Bi", "4c", 0.2412, 0.4961, 0.8152], ["Se", "2a", 0, 0.4875, 0], ["Se", "4c", 0.1304, 0.9728, 0.9177], ["O", "2b", 0, 0.2064, 0.5], ["O", "2b", 0, 0.7231, 0.5], ["O", "4c", 0.0201, 0.3278, 0.8553], ["O", "4c", 0.0526, 0.6543, 0.079], ["O", "4c", 0.0798, 0.9031, 0.7759], ["O", "4c", 0.1007, 0.274, 0.3942], ["O", "4c", 0.1077, 0.7578, 0.4154], ["O", "4c", 0.1127, 0.0972, 0.0794], ["O", "4c", 0.1686, 0.7366, 0.9735], ["O", "4c", 0.1739, 0.1518, 0.8371], ["O", "4c", 0.1771, 0.5726, 0.6336], ["O", "4c", 0.2207, 0.7593, 0.3395], ["O", "4c", 0.2235, 0.2758, 0.3129]], "relaxed_in": "r²SCAN", "starting_structure": "a guess, made by putting other elements into another crystal's structure, and relaxing or resizing it with learned potentials"}, "values": {"refractive_index_at_long_wavelengths": 2.2, "electronic_permittivity": 4.84, "refractive_index_at_589_nm": 2.29, "refractive_index_at_589_nm_by_polarisation": {"perpendicular to the ab plane": 2.22, "along b": 2.29, "along a": 2.34}, "birefringence_at_long_wavelengths": 0.093, "birefringence_at_589_nm": 0.113, "abbe_number": 19, "onset_of_direct_absorption_at_1_per_μm_eV": 3.81, "onset_above_band_gap_eV": 0.18, "onset_of_direct_absorption_at_10_per_μm_eV": 4.17, "direct_absorption_at_589_nm_per_μm": 0, "efficiency_of_an_ideal_solar_cell_0.5_μm_thick_by_direct_absorption_percent": 0.4}, "ground_state": {"method": "r²SCAN", "program": "dft", "energy_above_hull_meV_per_atom": 0, "magnetic_order": "none"}, "notes_on_the_results": {"notes": ["Every transition is moved up by 0.78 eV, which without the coupling would make the least direct gap 3.98 eV, as in HSE06. The coupling narrows r²SCAN's least direct gap by 0.32 eV, to 2.89 eV, which the shift makes 3.66 eV. It narrows r²SCAN's band gap by 0.28 eV, and the same change turns the 3.91 eV in HSE06 into 3.63 eV.", "Some polarisation reaches 1 per μm at 3.75 eV, and at 3.89 eV all of them do, a spread of 0.15 eV. The first polarisation lies at 32° from a and the last along b, 90° apart.", "Up to 11 eV, the mean ε₂, smoothed, has a peak of 6.1 at 5.6 eV.", "Without the coupling, by the same functional and shift, absorption would reach 1 per μm at 4.18 eV, which is 0.27 eV above its band gap of 3.91 eV; the spread between polarisations would be 0.19 eV; the index at 589 nm would be 2.22; the Abbe number would be 23.8; a film's efficiency would be 0.0%.", "The remaining notes are on the crystal's structure and ground state.", "The ground state's band edges weren't searched for again with spin–orbit coupling, so its gap with that may be too wide.", "Without spin–orbit coupling, a wide gap in r²SCAN of an oxide of Bi is typically within about 10% of the measured edge of absorption."]}, "run_times": {"this_property": ["r²SCAN single point, 2 runs (37 atoms): 15 s (25 k-points) and 37 s (80 k-points) on 16 vCPUs (AMD EPYC).", "HSE06 single point with band energies (37 atoms, 15 k-points, bands at 9 k-points): 2.7 min on 16 vCPUs (AMD EPYC).", "r²SCAN+SOC single point with band energies (37 atoms, 25 k-points, with a search for the band edges over many further k-points): 92 s on 16 vCPUs (AMD EPYC).", "r²SCAN+SOC single point with independent-particle optics (37 atoms, 36 k-points, 288-point k-mesh for the optics, 236 empty bands): 2.3 h on 32 vCPUs (AMD EPYC).", "r²SCAN single point with independent-particle optics, 2 runs (37 atoms, 36 k-points, 118 empty bands): 17 min and 17 min (288-point k-mesh for the optics) on 16 vCPUs (AMD EPYC).", "Together these used 84 vCPU-hours."]}}